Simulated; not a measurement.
{"material": "amorphous Sb₆Se₈₀Te₁₄", "family": "infrared chalcogenide glasses", "design": {"base": "Se", "second": "Te", "second_percent": 14, "third": "Sb", "third_percent": 6, "fourth": null, "fourth_percent": 0}, "nominal_atomic_percent": {"Sb": 6.0, "Se": 80.0, "Te": 14.0}, "method": "One cell of this glass, which learned potentials quenched from the melt and DFT then relaxed. One cell's values scatter about the glass's. The melts were cooled under a load, which was chosen to bring six trial glasses near their measured densities. So fast a quench leaves more disorder than a real glass has, and the composition may really crystallise or unmix. VASP then calculated the cells in r²SCAN+rVV10 at one k-point, without spin. A cell counts as relaxed if no force is over 0.15 eV/Å. A learned potential proposes how the ions follow a strain or a field, and directions in which it slides are pinned. That can leave one cell's modulus a fifth too high. The moduli are Voigt's averages, an upper bound. Neighbours are counted within 0.4 Å of the sum of their covalent radii but not across four-membered rings, and their means are over the atoms. The mean bond length averages each kind of bond's median. The formation energy is from the elements' crystals and molecules, whose runs had their own cutoff and k-meshes, with no correction. The electrons' responses are plain r²SCAN's. The spectrum is of independent electrons on a finer mesh, with the empty bands raised by HSE06's shift. Tauc's line is fitted where α is 100,000 to 400,000 per cm. The index is at 1550 nm, from that spectrum alone. The index leaves out the defects' absorption, below the Tauc gap or under 0.25 eV in r²SCAN. A nearly gapless cell's index can be a fifth from the others'.", "check_against_measurements": {"summary": "Against measurements on chalcogenide films and glasses, this method's mean error, and its root-mean-square error in a change, were: density 3% low and 4% (32 cases, and 1 with no value); Young's modulus 14% low and 20% (32 cases); index 7% high and 11% (18 cases); dielectric constant κ 4% high and 24% (8 cases, and 2 with no value); Tauc gap 22% low and 29% (27 cases). Over amorphous materials of all sorts, they were 1% high and 2% for 50 bond lengths, and 1% high and 13% for 53 coordination numbers. Between like materials the Tauc gap did no better than predicting no change. There were too few cases to judge dielectric constant κ. No formation energy or thermal conductivity was compared.", "properties": {"density": {"bar": "met", "least_change_taken_as_resolved": "10%"}, "Young's modulus": {"bar": "missed, with an error in a change of 20%, against a bar of 13% and 44% for predicting no change", "least_change_taken_as_resolved": "22%"}, "refractive index": {"bar": "missed, with an error in a change of 11%, against a bar of 3.5% and 22% for predicting no change", "least_change_taken_as_resolved": "13%"}, "mean bond length": {"bar": "missed, with an error in a change of 2.7% among films, against a bar of 2% and 22% for predicting no change", "least_change_taken_as_resolved": "4%"}, "mean coordination number": {"bar": "missed, with an error in a change of 13% (15% among films), against a bar of 10% and 69% for predicting no change", "least_change_taken_as_resolved": "17%"}}, "failed": {"Tauc gap, between like materials": "an error in a change of 29%, against a bar of 9% and 24% for predicting no change"}}, "atoms_in_the_cell": {"Sb": 6, "Se": 80, "Te": 14}, "density_g_per_cm3": 4.646, "youngs_modulus_gpa": 14.685, "mean_coordination": 2.16, "mean_bond_length_angstrom": 2.501, "formation_energy_ev_per_atom": 0.077, "bulk_modulus_gpa": 12.516, "shear_modulus_gpa": 5.629, "failures": [], "structure_from_the_learned_potential": {"cubic_cell_side_angstrom": 14.635, "positions_angstrom": {"Sb": [[12.056, 14.546, 12.442], [3.602, 7.122, 3.452], [11.659, 3.01, 7.566], [0.827, 4.845, 6.326], [0.569, 2.252, 1.551], [2.814, 12.372, 10.129]], "Se": [[6.459, 7.428, 14.151], [4.313, 13.612, 12.122], [0.35, 0.391, 6.127], [1.335, 5.678, 10.187], [4.417, 9.177, 2.039], [6.042, 5.068, 5.214], [3.252, 5.761, 0.296], [9.924, 8.086, 5.304], [7.467, 3.122, 8.06], [13.038, 7.897, 0.271], [0.283, 4.345, 13.412], [0.285, 7.407, 13.454], [8.612, 12.098, 4.687], [7.009, 1.134, 5.216], [11.35, 1.379, 14.518], [4.524, 12.841, 0.881], [5.426, 13.188, 3.006], [14.026, 11.782, 11.464], [10.183, 3.06, 13.358], [0.538, 2.034, 13.118], [3.664, 8.096, 11.486], [13.606, 3.113, 5.702], [1.575, 2.062, 10.921], [13.422, 5.324, 3.242], [13.637, 11.195, 13.697], [10.288, 5.2, 7.278], [13.018, 4.948, 12.143], [7.678, 8.75, 5.637], [6.341, 12.552, 12.464], [11.378, 5.021, 13.815], [9.054, 2.786, 2.508], [8.101, 11.362, 8.986], [12.445, 0.009, 8.923], [7.789, 3.549, 0.692], [10.359, 8.708, 1.813], [0.582, 11.752, 8.437], [6.046, 6.194, 3.144], [0.863, 13.638, 11.615], [2.205, 7.878, 0.07], [2.924, 3.909, 10.934], [8.467, 6.78, 13.118], [9.163, 13.359, 2.826], [11.51, 10.439, 7.79], [9.039, 0.359, 6.075], [10.382, 11.143, 9.679], [0.01, 4.397, 8.788], [10.723, 1.832, 5.396], [5.792, 3.706, 9.572], [9.946, 10.269, 13.124], [4.954, 11.111, 8.555], [3.278, 0.075, 8.673], [11.885, 7.676, 9.043], [12.365, 1.759, 10.552], [4.037, 13.952, 6.618], [4.27, 7.799, 5.903], [5.544, 3.382, 1.499], [2.569, 10.651, 2.35], [12.341, 14.381, 2.861], [13.837, 8.272, 10.201], [11.772, 12.567, 6.575], [2.895, 1.422, 2.075], [9.472, 14.206, 11.983], [6.612, 7.574, 9.129], [13.306, 11.628, 5.098], [0.223, 0.064, 8.482], [9.627, 6.49, 1.742], [2.866, 3.281, 6.851], [2.036, 9.835, 11.308], [6.709, 1.975, 12.742], [1.434, 9.554, 4.098], [5.488, 1.662, 10.764], [13.738, 7.528, 2.456], [5.697, 11.18, 14.316], [0.047, 0.105, 2.935], [9.298, 2.551, 9.448], [14.377, 8.588, 6.397], [8.989, 8.454, 11.609], [11.611, 12.192, 14.347], [8.802, 9.924, 0.508], [0.972, 4.406, 3.122]], "Te": [[1.06, 9.208, 8.515], [4.079, 7.027, 9.16], [5.019, 5.574, 13.088], [4.147, 3.342, 4.675], [1.943, 13.147, 5.364], [4.592, 1.678, 14.388], [9.077, 14.613, 9.548], [6.948, 10.316, 3.785], [6.379, 9.873, 10.276], [9.784, 5.724, 4.322], [12.521, 6.664, 6.745], [3.096, 10.108, 6.053], [7.241, 0.55, 2.662], [12.343, 11.848, 2.666]]}}, "structure_relaxed_by_dft": {"cubic_cell_side_angstrom": 14.671, "positions_angstrom": {"Sb": [[12.067, 0.001, 12.349], [3.785, 6.822, 3.591], [11.669, 3.024, 7.486], [0.908, 5.013, 6.383], [0.402, 2.329, 1.513], [2.875, 12.431, 10.172]], "Se": [[6.431, 7.527, 14.345], [4.316, 13.586, 12.22], [0.255, 0.493, 6.075], [1.286, 5.8, 10.329], [4.642, 8.969, 2.327], [6.267, 4.781, 5.237], [3.158, 5.641, 0.401], [9.935, 8.218, 5.479], [7.327, 2.809, 7.836], [13.039, 8.059, 0.354], [0.219, 4.557, 13.446], [0.383, 7.737, 13.617], [8.817, 12.193, 4.479], [7.222, 0.957, 5.145], [11.252, 1.406, 14.434], [4.338, 12.88, 1.032], [5.427, 13.337, 3.041], [14.004, 11.912, 11.29], [10.164, 3.089, 13.18], [0.45, 2.235, 13.171], [3.648, 8.262, 11.715], [13.737, 3.294, 5.71], [1.576, 2.17, 11.001], [13.554, 5.573, 3.33], [13.667, 11.102, 13.455], [10.289, 5.251, 7.448], [13.014, 5.177, 12.155], [7.723, 8.968, 5.689], [6.293, 12.501, 12.713], [11.305, 5.049, 13.756], [8.993, 2.975, 2.347], [8.138, 11.332, 9.172], [12.568, 0.113, 8.906], [7.717, 3.486, 0.461], [10.327, 8.774, 1.89], [0.794, 11.805, 8.35], [6.219, 5.965, 3.188], [0.835, 13.748, 11.54], [2.199, 7.848, 0.363], [2.929, 4.024, 11.062], [8.411, 6.724, 13.32], [9.209, 13.384, 2.537], [11.623, 10.412, 7.955], [9.394, 0.334, 5.732], [10.448, 11.242, 9.781], [0.08, 4.516, 8.832], [10.783, 2.147, 5.16], [5.66, 3.403, 9.372], [9.988, 10.164, 13.162], [4.966, 11.037, 8.8], [3.444, 14.548, 8.368], [11.938, 7.695, 9.252], [12.369, 1.899, 10.484], [3.74, 13.476, 6.368], [4.339, 7.344, 6.139], [5.5, 3.162, 1.403], [2.794, 10.487, 2.671], [12.276, 14.456, 2.869], [13.888, 8.39, 10.332], [11.97, 12.511, 6.615], [2.79, 1.57, 1.861], [9.469, 14.341, 11.837], [6.583, 7.491, 9.326], [13.277, 11.566, 4.945], [0.31, 0.238, 8.437], [9.668, 6.52, 1.886], [2.874, 3.392, 6.993], [2.119, 10.054, 11.437], [6.627, 2.08, 12.638], [1.615, 9.37, 4.36], [5.479, 1.421, 10.652], [13.812, 7.779, 2.514], [5.475, 11.172, 14.552], [14.626, 0.169, 2.93], [9.245, 2.479, 9.197], [14.201, 8.784, 6.557], [9.006, 8.336, 11.749], [11.759, 12.254, 14.268], [8.802, 9.937, 0.5], [0.983, 4.492, 2.967]], "Te": [[1.086, 9.235, 8.509], [4.008, 7.038, 9.438], [4.914, 5.73, 13.239], [4.231, 3.187, 4.878], [1.358, 12.938, 5.342], [4.418, 1.872, 14.119], [9.268, 14.56, 9.356], [7.032, 10.434, 3.739], [6.479, 9.78, 10.481], [9.895, 5.839, 4.456], [12.492, 6.702, 6.885], [3.402, 9.728, 6.257], [7.321, 0.56, 2.539], [12.387, 11.963, 2.4]]}}, "run_times": ["melt and quench on a learned NEP in LAMMPS, and an anneal on PET-MAD-S 1.6, 6 runs (100 atoms): 984 to 1,015 s each on 4 vCPUs (AMD EPYC).", "r²SCAN+rVV10 relaxation in VASP, 6 runs (100 atoms): 864 to 2,783 s each on 16 vCPUs (AMD EPYC, Intel Xeon).", "r²SCAN response to a field in VASP, 2 runs (100 atoms): 3,344 to 3,828 s each on 16 vCPUs (AMD EPYC).", "r²SCAN+rVV10 force constants in VASP, 2 runs (100 atoms): 551 to 792 s each on 16 vCPUs (Intel Xeon).", "r²SCAN+rVV10 elastic constants in VASP, 5 runs (100 atoms): 937 to 3,634 s each on 16 vCPUs (AMD EPYC).", "HSE06 levels in VASP, 3 runs (100 atoms): 170 to 283 s each on 16 vCPUs (AMD EPYC).", "r²SCAN optical spectrum in VASP, 3 runs (100 atoms): 721 to 1,013 s each on 16 vCPUs (AMD EPYC).", "r²SCAN response to a field in VASP, with no result: 131 s on 16 vCPUs (AMD EPYC)."]}